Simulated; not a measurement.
{"material": "amorphous Ge₁₇Si₁₅As₈Se₆₀", "nominal_atomic_percent": {"As": 8.0, "Ge": 17.0, "Se": 60.0, "Si": 15.0}, "how_its_cells_were_made": "A learned potential (a NEP) cooled 6 melts of about 100 atoms (starting temperature 1200 K) at 0.7 K/ps, under 0.3 GPa, and another, PET-MAD, annealed them. VASP, in r²SCAN+rVV10 without spin, then relaxed each glass's atoms and volume at 0 K. The melts were cooled under a load, which was chosen to bring six trial glasses near their measured densities. So fast a quench leaves more disorder than a real glass has, and the composition may really crystallise or unmix.", "cells": 6, "density": {"method": "The volume that VASP's r²SCAN+rVV10 gave after the learned potential's quench.", "known_error": "It was about 4% under the measured density in 32 chalcogenide glasses and films.", "g_per_cm3": 3.9}, "thermal_conductivity": {"method": "Calculated by the harmonic theory of Allen and Feldman, in r²SCAN+rVV10 without spin, by our plane-wave PAW DFT code. That relaxed each cell's atoms again at its volume, to 0.003 eV/Å, and found its force constants by perturbation theory, at 300 eV and Γ. They were interpolated to 4×4×4 wavevectors, with the long-ranged forces of the Born charges. A mode's diffusivity sums its couplings to the others by the heat flux, and we gave that sum's delta function a Gaussian's standard deviation of 0.45 to 0.46 meV, which is four spacings of the lower half of the modes. The modes have Bose–Einstein statistics, and the structure is frozen at every temperature. Anharmonicity, the long free paths of sound waves, any electrons' heat and a film's interfaces are left out.", "known_error": "It usually reads low, and it failed its check on changes. For about 35 chalcogenide glasses and films at room temperature, it gave a median of about 0.75 of the measured value, and 0.6 to 1.15 for eight in ten. Most bulk selenides read about 0.7, as did Ge₂Sb₂Te₅, the best-measured film, while one laboratory's films and two Te-rich glasses mostly read high. It followed the changes among bulk Ge–Ga–Se glasses, but among like tellurides it did worse than assuming none. Other temperatures are unchecked, and many such glasses soften or crystallise below 600 K.", "numerical_tests": "In tests on about ten chalcogenide cells, another k-point moved the value at 300 K by up to 4%, and the recommended 500 eV by about 1% at most. Leaving out the Born charges' forces lowered it by 2 to 6%. VASP's force constants, with our own sum, gave 7% more in one cell. Twice the atoms moved GeSe₂'s by −1 ± 3%.", "cautions": ["Some of these results are doubtful; see the notes after them."], "at_300_k_w_per_m_k": 0.156, "its_standard_error_over_the_cells": 0.003, "by_cell_at_300_k_w_per_m_k": {"1": 0.154, "2": 0.145, "3": 0.161, "4": 0.154, "5": 0.154, "6": 0.166}, "thermal_diffusivity_at_300_k_mm2_per_s": 0.122, "by_temperature_w_per_m_k": {"100 K": 0.136, "150 K": 0.146, "200 K": 0.151, "250 K": 0.154, "300 K": 0.156, "400 K": 0.158, "500 K": 0.158, "600 K": 0.159}, "notes_on_the_results": {"cautions": ["In cell 6, some interpolated modes away from Γ are imaginary, and are left out."]}}, "minimum_thermal_conductivity": {"method": "Cahill and Pohl's formula, for comparison, with the speeds of sound from Voigt's averages of VASP's r²SCAN+rVV10 elastic constants. For those a learned potential proposed how the ions follow a strain.", "known_error": "It reads high. For about 35 chalcogenides, the value at 300 K was a median 1.3 times the measured one, and 1.1 to 2.1 for eight in ten. Such cells' Young's moduli average about 14% under the measured ones, so the speeds are probably a little low.", "longitudinal_and_transverse_speeds_km_per_s": [2.39, 1.32], "at_300_k_w_per_m_k": 0.29, "at_high_temperature_w_per_m_k": 0.29}, "thermodynamics": {"method": "Our harmonic sums over the same r²SCAN+rVV10 modes of our DFT code, at constant volume.", "known_error": "They weren't checked against measurements. They leave out anharmonicity, expansion, the glass transition and the configurational entropy.", "heat_capacity_j_per_g_k": {"100 K": 0.222, "150 K": 0.272, "200 K": 0.3, "250 K": 0.317, "300 K": 0.328, "400 K": 0.339, "500 K": 0.345, "600 K": 0.349}, "vibrational_entropy_at_300_k_j_per_k_and_mole_of_atoms": 37.3, "zero_point_energy_mev_per_atom": 33.3}, "vibrations": {"method": "Our sums over the same harmonic r²SCAN+rVV10 modes and Allen–Feldman diffusivities of our DFT code, with the cells pooled. A participation ratio is 1 where all atoms share a mode's energy equally.", "known_error": "They weren't checked against measurements. In four cells of various glasses, VASP's wavenumbers agreed within about 5 cm⁻¹ (root mean square). So small a cell describes the lowest band poorly, and overstates a localised mode's participation ratio.", "columns": ["per cent of the modes", "their mean diffusivity in mm²/s", "per cent of the conductivity at 300 K", "their mean participation ratio at Γ", "per cent of the infrared intensity at Γ, by the Born charges of every cell"], "by_wavenumber_per_cm": {"0 to 50": [13.1, 0.329, 38.6, 0.41, 0.5], "50 to 100": [22.8, 0.178, 35.8, 0.42, 2.3], "100 to 150": [16.7, 0.105, 15.2, 0.37, 3.5], "150 to 200": [8.6, 0.036, 2.6, 0.16, 6.4], "200 to 250": [13.2, 0.026, 2.8, 0.13, 13.9], "250 to 300": [8.9, 0.023, 1.6, 0.09, 14.1], "300 to 350": [3.5, 0.01, 0.2, 0.05, 4.8], "350 to 400": [3.3, 0.051, 1.1, 0.06, 23.6], "400 to 450": [5.5, 0.04, 1.4, 0.06, 21.7], "450 to 500": [4.3, 0.026, 0.7, 0.06, 9.1], "500 to 550": [0.2, 0.0, 0.0, 0.03, 0.1]}}, "dielectric_response": {"method": "Perturbation theory in r²SCAN+rVV10 by our DFT code, on one shifted k-point, with the ions' part from the harmonic modes at Γ. One soft mode can dominate that part in a cell, so these are medians over every cell.", "known_error": "These weren't checked against measurements, and defect levels in a quenched cell's gap can inflate them. In 99 chalcogenide cells the electronic constant was a median 6% above that of a method in VASP, and the static one 9%. In cell 6, the program warned that the k-points may be too few for this response.", "electronic_dielectric_constant": 6.26, "static_dielectric_constant": 8.82, "mean_born_charges_e": {"As": 0.74, "Ge": 2.13, "Se": -1.28, "Si": 2.33}}, "run_times": ["r²SCAN+rVV10 relaxation, perturbation theory with a field and Allen–Feldman sums in our DFT code, 6 runs (100 atoms): 947 to 1,059 s each on 16 vCPUs (AMD EPYC)."]}